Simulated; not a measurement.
{"title": "Be dissolved in NiSi₂", "series": ["Be in silicides, between the sites", "Be in silicides, on a metal's site", "Be in silicides, on a non-metal's site", "Guests in NiSi₂, between the sites", "Guests in NiSi₂, on the Ni site", "Guests in NiSi₂, on the Si site"], "method": "Plane-wave PAW DFT in our DFT code, in a neutral periodic cell of the ideal crystal, of fixed size, at 0 K, with no zero-point energy or spin–orbit coupling. The learned potential PET-MAD-S 1.6 proposed starting structures, and gives none of the values. r²SCAN relaxed them with quicker settings: a 2×2×2 k-mesh, a smearing of 0.2 eV, coarser grids, larger cores for a host's late metals, and plane waves that fade out around 390 eV. r²SCAN's energies are single points at those structures, on a 5×5×5 mesh (interpolated from a coarser one) with that cutoff at 510 eV and a search for lower electronic and magnetic states, and are extrapolated from a smearing of 0.1 eV to none. PBEsol, RPBE and optB86b-vdW gave single points on the coarse mesh, with spin only where r²SCAN has moments and with those structures stretched to each one's own lattice, and take r²SCAN's correction for the mesh.", "definitions": "A solution energy is that of putting one guest atom in the crystal, and is positive where that costs energy. The guest comes from hexagonal close-packed Be. A removed host atom goes to a reservoir at either of two limits. Each is where the host meets that pure element (face-centred cubic Ni; diamond-cubic Si) or, if that comes first, where the other element's vacancies cost nothing. Each method has its own limits, which are named as in r²SCAN. These are outer bounds, which ignore antisites, the host's other compounds and any that the guest would form. A relaxation volume is by how much the defect would swell a free crystal, from the cell's pressure. The strain energy is roughly what that swelling would take off the solution energy, and hasn't been taken off. A route's highest saddle includes the making of any vacancy, and so is its activation energy in equilibrium, along its easiest direction. Routes and sites that aren't listed aren't compared, and may be lower.", "known_errors": "These solution energies haven't been checked against measurements. Interstitials' barriers in compounds haven't been checked against measurements. In compounds, activation energies were on average 51% off the measured ones, and 9 of 10 were too high. That misses our mark for the values. In tests, a final mesh 1.6 times as dense moved 9 solution energies by 0.03 eV on average (0.9% of their size, and 0.06 eV at most). Cells of twice the size moved 15 solution energies by 0.05 eV on average (1.4% of their size, and 0.19 eV at most). VASP in our DFT code's place moved 9 solution energies by 0.01 eV on average (0.3% of their size, and 0.03 eV at most).", "doubts": ["Some of these results are doubtful; see the notes after them."], "host": {"name": "NiSi₂", "structure": "fluorite", "space_group": "Fm-3m (225)", "r²SCAN lattice constants, Å": [5.386, 5.386, 5.386], "r²SCAN bulk modulus, GPa": 161, "supercell": "192 sites, at least 15.23 Å from their images", "formation energy, eV per atom": {"r²SCAN": -0.35, "PBEsol": -0.45, "RPBE": -0.31, "optB86b-vdW": -0.33}, "r²SCAN mean Bader charges, e": {"Ni": -0.97, "Si": 0.49}, "r²SCAN chemical potentials, in eV from the pure elements'": {"Ni-rich (where Si vacancies cost nothing)": {"Ni": -0.71, "Si": -0.17}, "Si-rich": {"Ni": -1.05, "Si": 0.0}}}, "sites": {"on the Ni site": {"solution energy, eV": {"against pure Ni": {"r²SCAN": 2.31, "PBEsol": 2.17, "RPBE": 1.94, "optB86b-vdW": 1.99}, "Ni-rich (where Si vacancies cost nothing)": {"r²SCAN": 1.6, "PBEsol": 2.17, "RPBE": 1.94, "optB86b-vdW": 1.99}, "Si-rich": {"r²SCAN": 1.26, "PBEsol": 0.82, "RPBE": 1.0, "optB86b-vdW": 1.01}}, "agreement": "r²SCAN, PBEsol, RPBE and optB86b-vdW put its value against pure Ni from 1.94 to 2.31 eV, a spread of 16% of r²SCAN's value.", "in r²SCAN": {"guest's nearest atoms' distances, Å": {"Si": [2.33, 2.33, 2.33, 2.33, 2.33, 2.33, 2.33, 2.33]}, "guest's Bader charge, e": 1.53, "guest's Bader volume, Å³": 2.0, "guest's moment, μB": 0.0, "relaxation volume, Å³": 1.4, "those distances in the perfect crystal, Å": {"Si": [2.33, 2.33, 2.33, 2.33, 2.33, 2.33, 2.33, 2.33]}, "guest's distance from the site, Å": 0.0, "largest move of a host atom, Å": 0.01, "strain energy of the fixed cell, eV": 0.0, "atoms around the guest (x y z from it, Å)": "Si -1.34 -1.34 -1.34; Si 1.34 1.34 1.34; Si -1.34 -1.34 1.34; Si -1.34 1.35 1.34; Si 1.35 -1.34 1.34; Si -1.34 1.34 -1.35; Si 1.34 -1.34 -1.35; Si 1.34 1.35 -1.34"}}, "on the Si site": {"solution energy, eV": {"against pure Si": {"r²SCAN": -0.78, "PBEsol": -0.42, "RPBE": -0.44, "optB86b-vdW": -0.52}, "Ni-rich (where Si vacancies cost nothing)": {"r²SCAN": -0.95, "PBEsol": -1.1, "RPBE": -0.91, "optB86b-vdW": -1.01}, "Si-rich": {"r²SCAN": -0.78, "PBEsol": -0.42, "RPBE": -0.44, "optB86b-vdW": -0.52}}, "agreement": "r²SCAN, PBEsol, RPBE and optB86b-vdW put its value against pure Si from -0.78 to -0.42 eV, a spread of 46% of r²SCAN's value.", "in r²SCAN": {"guest's nearest atoms' distances, Å": {"Ni": [2.36, 2.36, 2.36, 2.37], "Si": [2.61, 2.62, 2.62, 2.62, 2.62, 2.62]}, "guest's Bader charge, e": 1.57, "guest's Bader volume, Å³": 2.5, "guest's moment, μB": 0.0, "relaxation volume, Å³": -7.4, "those distances in the perfect crystal, Å": {"Ni": [2.33, 2.33, 2.33, 2.33], "Si": [2.69, 2.69, 2.69, 2.69, 2.69, 2.69]}, "guest's distance from the site, Å": 0.0, "largest move of a host atom, Å": 0.08, "strain energy of the fixed cell, eV": 0.01, "atoms around the guest (x y z from it, Å)": "Ni -1.36 1.36 1.36; Ni 1.37 -1.36 1.37; Ni -1.37 -1.37 -1.36; Ni 1.36 1.37 -1.36; Si 0.00 0.00 -2.61; Si 0.00 -2.62 0.00; Si -2.62 0.00 0.00; Si 2.62 0.00 0.00; Si 0.00 0.00 2.62; Si 0.00 2.62 0.00"}}, "added, as an interstitial": {"solution energy, eV": {"r²SCAN": 2.89, "PBEsol": 2.43, "RPBE": 2.27, "optB86b-vdW": 2.4}, "agreement": "r²SCAN, PBEsol, RPBE and optB86b-vdW put it from 2.27 to 2.89 eV, a spread of 21% of r²SCAN's value.", "in r²SCAN": {"form": "The guest lies off the sites, 1.79 Å from the nearest.", "guest's nearest atoms' distances, Å": {"Si": [2.11, 2.32, 2.32, 2.32, 2.57, 2.58, 2.58], "Ni": [2.35, 2.35, 2.35]}, "guest's Bader charge, e": 1.59, "guest's Bader volume, Å³": 2.1, "guest's moment, μB": 0.0, "relaxation volume, Å³": 10.1, "atoms around the guest (x y z from it, Å)": "Si 1.22 -1.21 1.22; Si 1.06 -1.06 -1.77; Si -1.77 -1.06 1.06; Si 1.06 1.77 1.06; Ni -0.29 -2.31 -0.29; Ni 2.31 0.30 -0.29; Ni -0.29 0.30 2.31; Si -1.68 -1.00 -1.68; Si 1.01 1.69 -1.68; Si -1.68 1.69 1.01; Si -1.67 1.68 -1.67; Ni -0.32 0.33 -3.05; Ni -3.05 0.33 -0.32; Ni -0.32 3.07 -0.32", "strain energy of the fixed cell, eV": 0.02}}}, "compared": {"Ni-rich (where Si vacancies cost nothing)": {"lowest of these sites": {"r²SCAN": "Si site", "PBEsol": "Si site", "RPBE": "Si site", "optB86b-vdW": "Si site"}, "each route's highest saddle over the guest on its lowest site, eV": {"as an interstitial": {"r²SCAN": 4.63, "PBEsol": 4.37, "RPBE": 3.99, "optB86b-vdW": 4.18}, "by Si vacancies": {"r²SCAN": 1.68, "PBEsol": 1.59, "RPBE": 1.62, "optB86b-vdW": 1.57}}, "lowest of these routes": {"r²SCAN": "by Si vacancies", "PBEsol": "by Si vacancies", "RPBE": "by Si vacancies", "optB86b-vdW": "by Si vacancies"}}, "Si-rich": {"lowest of these sites": {"r²SCAN": "Si site", "PBEsol": "Si site", "RPBE": "Si site", "optB86b-vdW": "Si site"}, "each route's highest saddle over the guest on its lowest site, eV": {"as an interstitial": {"r²SCAN": 4.46, "PBEsol": 3.7, "RPBE": 3.52, "optB86b-vdW": 3.69}, "by Si vacancies": {"r²SCAN": 1.85, "PBEsol": 2.27, "RPBE": 2.09, "optB86b-vdW": 2.06}}, "lowest of these routes": {"r²SCAN": "by Si vacancies", "PBEsol": "by Si vacancies", "RPBE": "by Si vacancies", "optB86b-vdW": "by Si vacancies"}}}, "notes_on_the_results": {"doubts": ["The route by Si vacancies has doubts, which its own record lists."]}, "run_times": ["r²SCAN relaxation of the perfect supercell, in our DFT code (192 atoms): 103 s on 16 vCPUs (AMD EPYC).", "r²SCAN single points at the full cutoff, on the fine mesh with a search for lower electronic states, and on the coarse mesh, in our DFT code, 5 runs (192 to 193 atoms): 70 to 95 s each on one H100.", "single points in PBEsol, RPBE, optB86b-vdW, in our DFT code, 4 runs (192 to 193 atoms): 13 to 20 s each on one H100.", "relaxations of a reference crystal or molecule in each functional, in our DFT code, 8 runs (1 to 8 atoms): 6 to 19 s each on 8 vCPUs (AMD EPYC).", "a search for single sites' forms with the learned potential PET-MAD-S 1.6, which only proposes structures, 2 runs (192 atoms): 148 to 276 s each on 8 vCPUs (AMD EPYC).", "r²SCAN relaxations of one site, in our DFT code, 2 runs (192 atoms): 122 to 141 s each on 8 vCPUs (AMD EPYC 9755).", "a search for forms and paths with the learned potential PET-MAD-S 1.6, which only proposes structures (193 atoms): 2,006 s on 16 vCPUs (AMD EPYC).", "a stretch of the search for the lowest path, which is many r²SCAN relaxations and elastic bands, in our DFT code (193 atoms): 270 s on one H100."]}